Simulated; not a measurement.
{"formula": "SnO", "space_group": "Cmce", "property": "surface energy and band edges", "of": {"face": "(0 0 1)", "termination": "Sn, with O at 0.65 Å beneath it as cut"}, "method": {"name": "r²SCAN+rVV10 on a slab, with HSE06 for the band edges that are marked so", "program": "dft", "known_error": "In our tests on ten faces, ionisation energies were on average 0.4 eV off in HSE06 and 0.8 in r²SCAN, and up to 1.1 and 1.7 too low (MgO), and seven faces' affinities 0.3 and 0.4 eV off on average, and up to 0.9 and 1.2; the surface energy is untested."}, "notes": ["Layers, chains or molecules can stay where the learned potential left them, with forces under the limit, so the outer atoms' moves are unsure.", "The cut breaks no bond between nearest neighbours.", "The slab is bare and stoichiometric. A learned potential (PET-OMat) chose its cut and starting positions, from which r²SCAN+rVV10 relaxed it, with its middle held. A reconstruction may have been missed.", "The values leave out spin–orbit coupling.", "The remaining notes are on the crystal's structure and ground state.", "The gap in r²SCAN+rVV10 is typically 20 to 30% too narrow, by our tests."], "caution": "The crystal's structure or ground state is in some doubt; see the notes after the results.", "values": {"surface_energy_J_per_m2": 0.21, "cleavage_energy_meV_per_A2": 26.1, "ionisation_energy_eV": 5.16, "electron_affinity_eV": 3.52, "ionisation_energy_hse06_eV": 5.38, "electron_affinity_hse06_eV": 3.29, "gap_at_face_eV": 1.64, "tensile_surface_stress_averaged_over_directions_N_per_m": 0.0, "outer_atoms_move_out_from_slab_middle_A": {"Sn": 0.0}}, "measured": ["Measured on SnO (P4/nmm): electron affinity 3.8 eV (printed film about 4 nm thick, UPS).", "Measured on SnO (P4/nmm): ionisation energy 4.65 eV (film, p-type, measured in air, photoelectron spectroscopy in air)."], "structure": {"cell": {"a": 4.509, "b": 5.162, "c": 12.143}, "sites": [["Sn", "8f", 0, 0.1799, 0.1142], ["O", "8f", 0, 0.221, 0.9392]], "relaxed_in": "r²SCAN+rVV10", "starting_structure": "a calculated one from the Materials Project", "slab": {"atoms": 16, "thickness_A": 24.3, "surface_cell": {"a": 3.43, "b": 3.43, "gamma": 97.7}}}, "ground_state": {"method": "r²SCAN+rVV10", "program": "dft", "energy_above_hull_meV_per_atom": 191, "magnetic_order": "none"}, "notes_on_the_results": {"notes": ["The remaining notes are on the crystal's structure and ground state.", "The crystal's relaxation began in space group Cmc2_1 with 8 atoms in the primitive cell, and ended within 0.03 Å of the higher symmetry of space group Cmce.", "Another structure of this formula, a measured one (COD 1100021) in space group P4/nmm, lies 152 meV per atom below the crystal."]}, "run_times": {"this_property": ["The learned potential PET-OMat, first guess at the structure, which DFT may not use (8 atoms): 10 s on 4 vCPUs (AMD EPYC).", "The learned potential PET-OMat, screening and relaxations of candidate slabs, 3 runs (at most 128 atoms): from 1.9 min (1 face) to 7.7 min (13 faces) on 16 vCPUs (AMD EPYC), summing to 12 min.", "r²SCAN+rVV10 relaxation in a fixed cell (8 atoms, 25 k-points, cell with vacuum, 4 steps): 11 s on 4 vCPUs (AMD EPYC).", "r²SCAN+rVV10 relaxation in a fixed cell, 7 runs (cell with vacuum): from 8 s (16 atoms, 25 k-points, 2 steps) to 60 s (48 atoms, 10 k-points, 9 steps) on 16 vCPUs (AMD EPYC), summing to 5.5 min.", "r²SCAN+rVV10 single point, 9 runs: from 7 s (8 atoms, 72 k-points) to 23 s (32 atoms, 4 k-points, cell with vacuum) on 4 vCPUs (AMD EPYC), summing to 2.2 min.", "r²SCAN+rVV10 single point, 6 runs (12 k-points, cell with vacuum): from 21 s (32 atoms) to 34 s (48 atoms) on 16 vCPUs (AMD EPYC), summing to 2.6 min.", "r²SCAN+rVV10 single point with band energies, 4 runs (cell with vacuum): from 16 s (16 atoms, 36 k-points, bands at 43 k-points) to 66 s (48 atoms, 12 k-points, bands at 23 k-points) on 16 vCPUs (AMD EPYC), summing to 3.5 min.", "r²SCAN+rVV10 single point with band energies, 2 runs (8 atoms, bands at 1 k-point): 7 s (98 k-points) and 7 s (50 k-points) on 4 vCPUs (AMD EPYC).", "HSE06 single point with band energies (8 atoms, 98 k-points, bands at 5 k-points): 25 s on 16 vCPUs (Intel Xeon).", "HSE06 single point, 4 runs (cell with vacuum): from 24 s (8 atoms, 16 k-points) to 12 min (32 atoms, 4 k-points) on 16 vCPUs, summing to 28 min.", "Together these used 14 vCPU-hours.", "These runs were for 4 cuts of its faces together."]}}